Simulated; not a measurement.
{"material": "amorphous B₀.₉Mg₀.₁O₁.₄₅ on GaN", "family": "amorphous insulators on GaN and silicon carbide", "design": {"channel": "GaN", "host": "B", "guest": "Mg", "share": 0.1, "nitrogen": 0}, "what": "one cell of amorphous B₀.₉Mg₀.₁O₁.₄₅", "formula": "Mg5B48O77", "method": "Quenched from the melt with the learned potential PET-MAD, which also gave the vibrations, and relaxed with its cell in r²SCAN (our DFT code). The gap with vibrations is from one snapshot, so its difference from the gap at rest is noisy. A gap is at Γ. It passes over one filled level for every 20 anions, and up to as many empty ones that are spread over fewer than ten atoms. The optical permittivity is from r²SCAN in VASP.", "check_against_measurements": {"summary": "Barriers for holes were compared with 18 photoemission values from three groups, mostly of simple oxides on GaN. A change of insulator within one group's values was 0.63 eV off, against 1.03 eV for predicting no change, but among the metal oxides alone it was hardly better than predicting no change. Barriers for electrons failed the same check (1.6 eV off, no better than no change), and oxynitrides, the interface's own dipole and the other properties are unchecked.", "properties": {"barrier for holes": {"bar": "missed, with an error in a change of 0.63 eV, where 0.5 was allowed and predicting no change gives 1.03", "least_change_taken_as_resolved": "0.65 eV"}}, "failed": {"barrier for electrons": "an error in a change of 1.63 eV, against a bar of 0.50 and 1.60 for predicting no change"}}, "known_limit": "Against 12 measured cases on GaN and SiC, ten of this method's conduction edges were within about 0.8 eV, as often high as low. MgO's was about 3 eV too low, and that of an oxide of Al and Ti 1.5 eV too high. So a change in the barrier for electrons between insulators was no better than predicting none.", "caveats": ["By our own rule, a cell is partly crystallised if its cations' strongest Bragg peak is over half a perfect crystal's. Glassy ones have 0.15 to 0.4 of it, and some lie between.", "The hybrid's gaps of these glasses can miss those of real films by about 2 eV either way. Silica's is 9.9 eV against a measured 8.9 (Afanas'ev and Stesmans, 2000), and MgO's barriers on GaN are 2.3 eV for holes and 0.1 for electrons, against a measured 1.2 and 2.8 (Supardan and colleagues, 2019)."], "quench_ps": 14.1, "partly_crystallised": false, "density_g_cm3": 1.734, "optical_permittivity_zz": 2.029, "gap_ev": {"r2scan": 5.808, "hse06": 6.875, "dielectric_dependent_pbe0": 10.104, "dielectric_dependent_pbe0_with_vibrations": 9.179}, "cations": {"B": {"anions_around": 3.021, "median_bond_angstrom": 1.366}, "Mg": {"anions_around": 4.6, "median_bond_angstrom": 1.992}}, "largest_force_left_ev_angstrom": 0.038, "structure_from_learned_potential": {"lattice_angstrom": [[12.289, 0.0, 0.0], [0.0, 12.289, 0.0], [0.0, 0.0, 12.289]], "sites_fractional": [["B", 0.5663, 0.8452, 0.5031], ["Mg", 0.3325, 0.426, 0.1691], ["B", 0.1822, 0.2771, 0.0775], ["O", 0.32, 0.9165, 0.5198], ["O", 0.3547, 0.4883, 0.4796], ["B", 0.7594, 0.4359, 0.3469], ["B", 0.7511, 0.119, 0.0274], ["O", 0.5173, 0.1962, 0.0905], ["B", 0.3132, 0.7769, 0.3263], ["O", 0.1987, 0.7907, 0.598], ["O", 0.9945, 0.1136, 0.6614], ["B", 0.4067, 0.61, 0.2818], ["O", 0.9889, 0.9977, 0.147], ["O", 0.5846, 0.8555, 0.6114], ["B", 0.5454, 0.1044, 0.0372], ["O", 0.8954, 0.6801, 0.7022], ["B", 0.6511, 0.7579, 0.3394], ["O", 0.4716, 0.0275, 0.0093], ["O", 0.0881, 0.6496, 0.3194], ["O", 0.4376, 0.3241, 0.2104], ["O", 0.9668, 0.2794, 0.0113], ["O", 0.0384, 0.8935, 0.9767], ["B", 0.4103, 0.71, 0.6932], ["B", 0.9837, 0.6182, 0.1024], ["B", 0.1168, 0.8581, 0.5703], ["O", 0.9742, 0.1929, 0.8371], ["O", 0.9391, 0.7786, 0.3396], ["B", 0.3657, 0.0254, 0.0467], ["O", 0.8148, 0.9531, 0.2103], ["Mg", 0.0452, 0.14, 0.2161], ["O", 0.3106, 0.0251, 0.7395], ["O", 0.0519, 0.1625, 0.3684], ["B", 0.9213, 0.7311, 0.8015], ["O", 0.6645, 0.4642, 0.3], ["O", 0.8584, 0.8172, 0.8344], ["O", 0.5022, 0.5565, 0.2749], ["B", 0.2585, 0.916, 0.1791], ["O", 0.9282, 0.5727, 0.5495], ["O", 0.8214, 0.3557, 0.3005], ["O", 0.6684, 0.656, 0.2978], ["O", 0.5029, 0.9201, 0.4497], ["O", 0.0093, 0.3807, 0.8548], ["B", 0.2709, 0.6196, 0.0498], ["B", 0.9808, 0.2002, 0.7243], ["O", 0.4309, 0.2601, 0.548], ["O", 0.5141, 0.7216, 0.7344], ["B", 0.8557, 0.9428, 0.5733], ["B", 0.1893, 0.1325, 0.0106], ["B", 0.2636, 0.5786, 0.7473], ["Mg", 0.0492, 0.5435, 0.8826], ["B", 0.6109, 0.562, 0.2938], ["B", 0.1155, 0.1691, 0.4485], ["B", 0.0174, 0.9986, 0.685], ["O", 0.3963, 0.0804, 0.4927], ["O", 0.6897, 0.7828, 0.7558], ["Mg", 0.2494, 0.0474, 0.5956], ["O", 0.3498, 0.9637, 0.1391], ["O", 0.5862, 0.2161, 0.2704], ["O", 0.1822, 0.1722, 0.525], ["O", 0.3151, 0.5422, 0.3], ["B", 0.7656, 0.8562, 0.7875], ["O", 0.7794, 0.2278, 0.0395], ["O", 0.1608, 0.9219, 0.1284], ["B", 0.28, 0.9508, 0.8029], ["B", 0.8763, 0.997, 0.1312], ["O", 0.6181, 0.7657, 0.4451], ["O", 0.9875, 0.5455, 0.0332], ["O", 0.3388, 0.6606, 0.7616], ["B", 0.0566, 0.9814, 0.9054], ["B", 0.5951, 0.786, 0.6983], ["O", 0.171, 0.1699, 0.1287], ["B", 0.2795, 0.5152, 0.4043], ["B", 0.9031, 0.5176, 0.4573], ["O", 0.3462, 0.5567, 0.0772], ["O", 0.3917, 0.7181, 0.2682], ["O", 0.2732, 0.5145, 0.653], ["O", 0.9109, 0.2348, 0.1844], ["O", 0.1119, 0.9623, 0.6161], ["B", 0.4669, 0.1563, 0.5338], ["O", 0.8376, 0.0476, 0.0405], ["B", 0.6628, 0.1388, 0.2758], ["O", 0.7462, 0.9669, 0.7815], ["B", 0.0732, 0.9598, 0.07], ["B", 0.3556, 0.4777, 0.5913], ["O", 0.9685, 0.693, 0.1741], ["B", 0.4877, 0.3294, 0.6166], ["B", 0.4111, 0.9677, 0.4862], ["O", 0.4471, 0.4294, 0.6369], ["O", 0.5654, 0.1236, 0.5724], ["B", 0.7346, 0.0348, 0.6951], ["O", 0.3891, 0.7458, 0.5913], ["O", 0.193, 0.6834, 0.0296], ["B", 0.9808, 0.3932, 0.745], ["B", 0.0825, 0.5529, 0.3749], ["O", 0.0944, 0.0582, 0.985], ["B", 0.884, 0.2473, 0.0742], ["O", 0.048, 0.9831, 0.7996], ["B", 0.6157, 0.1861, 0.6512], ["O", 0.9816, 0.5037, 0.3805], ["O", 0.6933, 0.1381, 0.7133], ["O", 0.7707, 0.1665, 0.2959], ["O", 0.5809, 0.2913, 0.6677], ["B", 0.9903, 0.2798, 0.9029], ["O", 0.9634, 0.5016, 0.7265], ["O", 0.2884, 0.0789, 0.9911], ["B", 0.9272, 0.5852, 0.6583], ["O", 0.93, 0.9287, 0.6531], ["O", 0.9711, 0.306, 0.6792], ["O", 0.1851, 0.5649, 0.819], ["O", 0.6415, 0.0304, 0.2619], ["O", 0.2903, 0.7447, 0.4282], ["B", 0.8282, 0.2541, 0.2644], ["O", 0.7982, 0.4873, 0.4378], ["O", 0.8634, 0.8905, 0.4738], ["O", 0.6762, 0.8432, 0.2754], ["B", 0.5088, 0.2483, 0.1911], ["O", 0.1816, 0.2426, 0.9685], ["O", 0.6516, 0.0823, 0.0062], ["B", 0.0009, 0.7084, 0.2834], ["O", 0.7668, 0.0073, 0.5911], ["Mg", 0.1404, 0.7691, 0.9078], ["O", 0.194, 0.3698, 0.1268], ["O", 0.0071, 0.6971, 0.8593], ["B", 0.7107, 0.9438, 0.2505], ["O", 0.2494, 0.8746, 0.864], ["O", 0.1698, 0.5036, 0.4199], ["B", 0.2982, 0.7925, 0.5354], ["B", 0.9517, 0.833, 0.4382], ["O", 0.2621, 0.8622, 0.277], ["O", 0.0483, 0.8256, 0.4885]]}, "structure_after_r2scan": {"lattice_angstrom": [[12.566, 0.287, -0.009], [0.287, 11.96, 0.27], [-0.009, 0.27, 11.945]], "sites_fractional": [["B", 0.5813, 0.8282, 0.5144], ["Mg", 0.3135, 0.4018, 0.1707], ["B", 0.1441, 0.286, 0.0776], ["O", 0.3325, 0.92, 0.5146], ["O", 0.3462, 0.4847, 0.4939], ["B", 0.7601, 0.4384, 0.3161], ["B", 0.7402, 0.0893, 0.0003], ["O", 0.5584, 0.1751, 0.1215], ["B", 0.3223, 0.7695, 0.3262], ["O", 0.2188, 0.7897, 0.6004], ["O", 0.0054, 0.121, 0.6492], ["B", 0.3931, 0.5845, 0.2774], ["O", 0.9761, 0.9823, 0.1377], ["O", 0.6297, 0.8169, 0.6161], ["B", 0.5455, 0.1066, 0.0357], ["O", 0.883, 0.698, 0.6978], ["B", 0.6409, 0.7483, 0.3287], ["O", 0.4502, 0.0714, 0.0013], ["O", 0.0859, 0.63, 0.3266], ["O", 0.4042, 0.2748, 0.196], ["O", 0.9473, 0.2834, 0.9999], ["O", 0.0548, 0.8813, 0.9761], ["B", 0.4295, 0.7144, 0.7115], ["B", 0.0043, 0.6298, 0.0921], ["B", 0.1315, 0.8537, 0.569], ["O", 0.9992, 0.1955, 0.8295], ["O", 0.9582, 0.7862, 0.3362], ["B", 0.3496, 0.0557, 0.0406], ["O", 0.8126, 0.969, 0.224], ["Mg", 0.0166, 0.1229, 0.2132], ["O", 0.31, 0.0294, 0.7348], ["O", 0.0308, 0.1515, 0.3661], ["B", 0.9266, 0.7475, 0.7916], ["O", 0.6621, 0.4578, 0.27], ["O", 0.866, 0.8294, 0.8407], ["O", 0.4874, 0.5257, 0.2715], ["B", 0.2578, 0.9248, 0.18], ["O", 0.8754, 0.5866, 0.544], ["O", 0.8267, 0.3569, 0.273], ["O", 0.6296, 0.6538, 0.2711], ["O", 0.522, 0.9241, 0.4852], ["O", 0.0202, 0.3898, 0.845], ["B", 0.2707, 0.6158, 0.0616], ["B", 0.9927, 0.2078, 0.7162], ["O", 0.4294, 0.2673, 0.5777], ["O", 0.524, 0.7345, 0.7629], ["B", 0.8717, 0.9514, 0.5691], ["B", 0.1609, 0.138, 0.0062], ["B", 0.2756, 0.5926, 0.7638], ["Mg", 0.0553, 0.5515, 0.8614], ["B", 0.5926, 0.5497, 0.2735], ["B", 0.1043, 0.1662, 0.4353], ["B", 0.03, 0.0025, 0.6761], ["O", 0.4079, 0.087, 0.5153], ["O", 0.6852, 0.8075, 0.8039], ["Mg", 0.2535, 0.054, 0.5838], ["O", 0.3383, 0.9821, 0.1313], ["O", 0.5485, 0.1928, 0.3115], ["O", 0.1827, 0.1775, 0.4974], ["O", 0.3046, 0.5176, 0.304], ["B", 0.7696, 0.8737, 0.8052], ["O", 0.7777, 0.196, 0.9938], ["O", 0.1546, 0.9299, 0.144], ["B", 0.2862, 0.9507, 0.802], ["B", 0.8651, 0.9804, 0.1265], ["O", 0.6056, 0.7519, 0.4356], ["O", 0.0055, 0.5614, 0.0183], ["O", 0.3618, 0.6562, 0.7778], ["B", 0.065, 0.9731, 0.9007], ["B", 0.6107, 0.7876, 0.7255], ["O", 0.1386, 0.1751, 0.1245], ["B", 0.271, 0.4963, 0.4135], ["B", 0.8842, 0.5223, 0.4532], ["O", 0.3399, 0.5379, 0.08], ["O", 0.3773, 0.6958, 0.2573], ["O", 0.269, 0.5287, 0.6698], ["O", 0.8754, 0.2049, 0.1642], ["O", 0.1211, 0.9642, 0.6016], ["B", 0.4731, 0.1638, 0.557], ["O", 0.8151, 0.0027, 0.0265], ["B", 0.6436, 0.1329, 0.3044], ["O", 0.7566, 0.9871, 0.7802], ["B", 0.0696, 0.9498, 0.0716], ["B", 0.3497, 0.4857, 0.6083], ["O", 0.9861, 0.7005, 0.1689], ["B", 0.4885, 0.3421, 0.6337], ["B", 0.4261, 0.9714, 0.5035], ["O", 0.4423, 0.4421, 0.6586], ["O", 0.5751, 0.1346, 0.5882], ["B", 0.7554, 0.0553, 0.6871], ["O", 0.4099, 0.753, 0.6049], ["O", 0.1997, 0.6935, 0.0508], ["B", 0.9847, 0.4033, 0.7355], ["B", 0.0777, 0.5333, 0.3911], ["O", 0.0843, 0.0557, 0.9812], ["B", 0.8665, 0.2303, 0.0453], ["O", 0.0659, 0.979, 0.7921], ["B", 0.6314, 0.2065, 0.6512], ["O", 0.9802, 0.4905, 0.4096], ["O", 0.7236, 0.1666, 0.6985], ["O", 0.7375, 0.1879, 0.3017], ["O", 0.5907, 0.3127, 0.6681], ["B", 0.0187, 0.2798, 0.9046], ["O", 0.97, 0.5173, 0.7093], ["O", 0.2669, 0.1091, 0.9837], ["B", 0.91, 0.6012, 0.6491], ["O", 0.9436, 0.9342, 0.6526], ["O", 0.9726, 0.3175, 0.6682], ["O", 0.1993, 0.5951, 0.8414], ["O", 0.6454, 0.0184, 0.3065], ["O", 0.3167, 0.7387, 0.4352], ["B", 0.8076, 0.2507, 0.2475], ["O", 0.7908, 0.4986, 0.4035], ["O", 0.8829, 0.8997, 0.4686], ["O", 0.697, 0.8295, 0.2752], ["B", 0.4952, 0.2183, 0.2095], ["O", 0.1307, 0.2574, 0.9587], ["O", 0.6369, 0.0683, 0.9823], ["B", 0.0124, 0.7062, 0.2827], ["O", 0.7832, 0.0198, 0.5828], ["Mg", 0.1592, 0.7551, 0.8982], ["O", 0.1704, 0.3764, 0.1216], ["O", 0.0221, 0.7122, 0.8308], ["B", 0.7177, 0.9395, 0.2707], ["O", 0.2622, 0.8719, 0.869], ["O", 0.1662, 0.4775, 0.4333], ["B", 0.3183, 0.7948, 0.5397], ["B", 0.9684, 0.8333, 0.4394], ["O", 0.2777, 0.8663, 0.2794], ["O", 0.0592, 0.8095, 0.4985]]}, "run_times": ["r²SCAN and HSE06 on the channel's crystal in our DFT code (4 atoms): 11 s on 16 vCPUs (Intel Xeon).", "melt, quench and vibrations of the glass with PET-MAD, 6 runs (130 atoms): 1,581 to 2,892 s each on 4 vCPUs (AMD EPYC, Intel Xeon).", "r²SCAN relaxation of the glass in our DFT code, 6 runs (130 atoms): 589 to 1,254 s each on 16 vCPUs (Intel Xeon).", "levels of the glass in our DFT code, once with HSE06 and twice with dielectric-dependent PBE0, 6 runs (130 atoms): 321 to 657 s each on 16 vCPUs (Intel Xeon).", "melt and quench of the insulator on the channel with PET-MAD, 10 runs (319 atoms): 983 to 3,381 s each on 16 vCPUs (AMD EPYC, Intel Xeon).", "r²SCAN relaxation of the stack in our DFT code, 10 runs (409 atoms): 457 to 1,528 s each on 16 vCPUs (Intel Xeon)."]}